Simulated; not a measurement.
{"formula": "NaZnCl3", "space_group": "C2/c", "property": "relaxed structure and formation energy", "method": {"name": "r²SCAN+rVV10", "program": "dft"}, "notes": ["A learned potential took the relaxation's first steps, and DFT finished it. No distortion of lower symmetry was looked for, except any that an order of spins or orbitals brings, so the crystal may be unstable against one.", "The hull is built from a list of measured and predicted phases of these elements, in the same method. Most of those were relaxed by a learned potential and then loosely by DFT, which in a few left the potential's cell as it was.", "A label such as Na1 counts that element's sites, in the structure's order.", "The formation energy is relative to bcc Na, hcp Zn and Cl₂ molecules.", "Our list of phases has no other structure of this formula, so none was compared.", "The gap of a halide in r²SCAN+rVV10 is typically 25 to 35% too narrow, by our tests."], "structure": {"cell": {"a": 13.899, "b": 11.838, "c": 6.718, "beta": 115.52}, "sites": [["Na", "4e", 0, 0.1015, 0.25], ["Na", "4e", 0, 0.7475, 0.25], ["Zn", "8f", 0.204, 0.4164, 0.1497], ["Cl", "8f", 0.1176, 0.0781, 0.6932], ["Cl", "8f", 0.1311, 0.2562, 0.1911], ["Cl", "8f", 0.1388, 0.4323, 0.7691]], "relaxed_in": "r²SCAN+rVV10", "before_relaxation": {"source": "a calculated one from the Alexandria database", "space_group": "C2/c", "cell": {"a": 14.035, "b": 12.229, "c": 7.114, "beta": 114.01}, "sites": [["Na", "4e", 0, 0.0973, 0.25], ["Na", "4e", 0, 0.7375, 0.25], ["Zn", "8f", 0.2094, 0.4137, 0.179], ["Cl", "8f", 0.114, 0.0851, 0.6769], ["Cl", "8f", 0.126, 0.2552, 0.1704], ["Cl", "8f", 0.1465, 0.4474, 0.8212]]}}, "values": {"formation_energy_eV_per_atom": -1.69, "energy_above_hull_meV_per_atom": 32, "cohesive_energy_eV_per_atom": 3.04, "band_gap_eV": 4.9, "gap_is_direct": true, "least_direct_gap_eV": 4.9, "density_g_per_cm3": 2.59, "volume_Å3_per_atom": 24.94, "magnetic_order": "none", "dimensions_of_bonding": 3, "is_polar": false, "nearest_neighbours_Å": {"Zn–Cl": 2.22, "Na–Cl": 2.72}, "neighbours": {"Na1": "6 Cl (2 at 2.72, 2 at 2.73 and 2 at 2.81 Å) [NaCl₆ octahedron, angles 82 to 96°]", "Na2": "6 Cl (2 at 2.73, 2 at 2.76 and 2 at 2.84 Å) [NaCl₆ octahedron, angles 79 to 99°]", "Zn": "4 Cl at 2.22 to 2.32 Å [ZnCl₄ tetrahedron, angles 103 to 116°]", "Cl1": "1 Zn at 2.24 Å and 3 Na (1 at 2.72, 1 at 2.76 and 1 at 2.81 Å)", "Cl2": "1 Zn at 2.22 Å and 2 Na at 2.73 Å", "Cl3": "2 Zn at 2.30 and 2.32 Å (115° apart) and 1 Na at 2.84 Å"}, "shortest_distances_of_other_pairs_Å": {"Na–Zn": 3.53, "Na–Na": 3.81, "Zn–Zn": 3.9}, "lowest_mixture_of_other_formulas": [{"formula": "Na2ZnCl4", "space_group": "Pnma", "share_of_atoms": 0.7, "formation_energy_eV_per_atom": -1.849, "structure_is_from": "the Materials Project"}, {"formula": "ZnCl2", "space_group": "P4_2/nmc", "share_of_atoms": 0.3, "formation_energy_eV_per_atom": -1.424, "structure_is_from": "the Materials Project"}], "energy_above_that_mixture_meV_per_atom": 32}, "notes_on_the_results": {"notes": ["Through its 6 Cl, Na1 shares edges with 5 Na, and corners with 6 Zn. Through its 6 Cl, Na2 shares edges with 3 Na and 2 Zn, and corners with 4 Zn. Through its 4 Cl, Zn shares an edge with 1 Na, and corners with 5 Na and 2 Zn (Zn–Cl–Zn 115°).", "No moments survive from a start with parallel spins.", "The band gap is direct, at Γ."], "on_the_method": {"known_error": "On compounds with a large volume per atom in our tests, it missed measured formation enthalpies by 0.06 eV per atom and volumes by 1.7% on average. Its competing phases and elements may have used any of our builds. Put on one zero, their energies agreed within 0.13 meV per atom in nine of ten, but about one magnetic run in fifty ended in another state."}}, "run_times": {"relaxation_and_ground_state": ["The learned potential PET-MAD, first guess at the structure, which DFT may not use (20 atoms): 23 s on 4 vCPUs (AMD EPYC).", "r²SCAN+rVV10 single point, 2 runs (20 atoms): 8 s (24 k-points, spin-polarised) and 9 s (90 k-points) on 16 vCPUs (AMD EPYC).", "r²SCAN+rVV10 relaxation (20 atoms, 24 k-points, 6 steps): 11 s on 16 vCPUs (AMD EPYC).", "r²SCAN+rVV10 single point with band energies, 3 runs (20 atoms, 24 k-points): from 6 s (bands at 10 k-points) to 14 s (bands at 65 k-points) on 16 vCPUs (AMD EPYC), summing to 27 s.", "Together these used 16 vCPU-minutes."]}}